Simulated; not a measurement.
{"series": "Interstitials at the 90° Shockley partial (In core; double period) in InP", "what_changes": "the defect", "about": "These values are gathered from the members' own records, and the series may have further members that aren't given here. A pair of members is compared in the methods that have both. The methods disagree on it if two put it in opposite orders, each by more than any stated margin, and it's otherwise too close to tell if one is within that margin. Signs are counted likewise. A percentage is null where the mean size is within the margin. Agreement between methods doesn't show that they're right.", "quantities": [{"quantity": "the binding energy at the best place found, with the Fermi level at mid-gap unless a note says otherwise, in eV (positive for attraction)", "methods_and_checks": ["Plane-wave PAW DFT, on periodic arrays of dislocations 1 to 4 nm apart. r²SCAN relaxed the structures, and the other methods are single points. This kind of calculation missed its small check against measurements. In Si, r²SCAN binds neutral O 44% and neutral B 90% more strongly than measured, and neutral Au 53% more weakly, though measurements average over sites. A weaker check of sites, mostly against images of nitride alloys, passed with 9 of 10: in eight cases in GaN, AlN and diamond (four from one experiment) r²SCAN puts the solute on the observed side of the core, as its size alone would, and in GaN it picks the dislocation that gathers more Al, but not the one that gathers more Mg. Binding energies in other hosts, and the charge levels, are unchecked."], "members": [{"member": "H", "note": "Its charge is +1 at the core and +1 in the perfect crystal. Its Fermi level is 64% of the way up the gap. Its record lists doubts.", "r²SCAN": 1.19, "HSE06": 1.19, "dielectric-dependent r²SCAN hybrid": 1.23}, {"member": "Li", "note": "Its charge is +1 at the core and +1 in the perfect crystal. Its Fermi level is 64% of the way up the gap. Its record lists doubts."}, {"member": "Be", "note": "Its charge is +2 at the core and +2 in the perfect crystal. Its Fermi level is 64% of the way up the gap. Its record lists doubts.", "r²SCAN": 1.5, "HSE06": 1.55, "dielectric-dependent r²SCAN hybrid": 1.49}, {"member": "O", "note": "Its charge is +2 at the core and 0 in the perfect crystal. Its Fermi level is 64% of the way up the gap. Its record lists doubts."}, {"member": "F", "note": "Its charge is +1 at the core and −1 in the perfect crystal. Its Fermi level is 64% of the way up the gap. Its record lists doubts.", "r²SCAN": 1.25, "HSE06": 1.5, "dielectric-dependent r²SCAN hybrid": 1.25}, {"member": "Ni", "note": "Its charge is +1 at the core and +1 in the perfect crystal. Its Fermi level is 64% of the way up the gap. Its record lists doubts.", "r²SCAN": 1.18, "HSE06": 0.99, "dielectric-dependent r²SCAN hybrid": 1.08}, {"member": "Cu", "note": "Its charge is +1 at the core and +1 in the perfect crystal. Its Fermi level is 64% of the way up the gap. Its record lists doubts.", "r²SCAN": 0.84, "HSE06": 0.8, "dielectric-dependent r²SCAN hybrid": 0.84}]}]}